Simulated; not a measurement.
{"formula": "Cu2MnSiTe4", "space_group": "I-42m", "property": "orbital make-up of the electronic states", "method": {"name": "r²SCAN+rVV10, with Löwdin's projections of the states", "program": "our DFT code", "known_error": "In our tests on 61 crystals, our DFT code and VASP agreed within 0.05 eV on a centre and 1 point on a share nine times in ten, but another choice of orbitals often changes a share by 10 to 60% of itself, and typically moves a centre by 0.1 eV, or by 0.3 for an early metal's d and 0.7 for a metal's p."}, "notes": ["Our DFT code projects the states on free atoms' orbitals, made orthogonal by Löwdin's method, and our own script averages over energy, so counts and shares are approximate.", "A shell's centre is the mean energy of the middle 80% of its filled states, over all its element's atoms, and its marks are the means around their 10% and 90% points. Its count includes its share of the bonds, so a formally empty shell has one too.", "Energies are from the valence-band top, and states are counted down to −12 eV, or −17 for Si 3p, Te 5s and Te 5p. A shell may have gaps between its marks, so its centre is a mean and needn't be a level. Weight in a distant band can pull a mark far out, and the centre too.", "The shares of the highest filled and the lowest empty state are means over any states that are degenerate with them. Those within 0.3 eV can differ, since a flatter band nearby can outweigh that state.", "The rest of the states lies in shells that aren't named, such as most elements' outer s, or in no orbital, as between the atoms. Most metals' empty p shells aren't projected on, so their neighbours' counts and shares take in part of that weight.", "These states are calculated without spin–orbit coupling, which would split Te 5p.", "The remaining notes are on the crystal's structure and ground state.", "Without a U, the gap in r²SCAN+rVV10 of a compound with moments on an open d shell can be several times too narrow.", "With spin–orbit coupling a gap in r²SCAN+rVV10 is usually too narrow, so it needn't be nearer the real one than the gap without.", "r²SCAN+rVV10 can choose the wrong magnetic order, or give one to a crystal that really has none."], "values": {"filled_shells": {"Cu 3d": {"electrons_per_atom": 9.8, "centre_eV": -2.29, "lower_mark_eV": -3.5, "upper_mark_eV": -1.1}, "Mn 3d": {"electrons_per_atom": 5.4, "centre_eV": -3.62, "lower_mark_eV": -4.5, "upper_mark_eV": -1.9}, "Si 3p": {"electrons_per_atom": 2.5, "centre_eV": null, "lower_mark_eV": null, "upper_mark_eV": -1.9}, "Te 5s": {"electrons_per_atom": 1.8, "centre_eV": -11.75, "lower_mark_eV": -12.9, "upper_mark_eV": -7.5}, "Te 5p": {"electrons_per_atom": 4.6, "centre_eV": -3.3, "lower_mark_eV": -5.6, "upper_mark_eV": -0.8}}, "shares_within_0.3_eV_of_the_valence_band_top_percent": {"Te 5p": 58, "Cu 3d": 28, "Mn 3d": 7, "Si 3p": 1, "Te 5s": 1, "the rest": 4}, "shares_within_0.3_eV_of_the_conduction_band_bottom_percent": {"Mn 3d": 39, "Te 5p": 28, "Si 3p": 4, "Cu 3d": 3, "Te 5s": 2, "the rest": 24}, "shares_of_the_highest_filled_state_percent": {"Te 5p": 59, "Cu 3d": 24, "Mn 3d": 10, "Te 5s": 1, "Si 3p": 1, "the rest": 6}, "shares_of_the_lowest_empty_state_percent": {"Mn 3d": 39, "Te 5p": 31, "Cu 3d": 7, "Si 3p": 2, "the rest": 23}}, "structure": {"cell": {"a": 6.048, "c": 11.737}, "sites": [["Cu", "4d", 0, 0.5, 0.25], ["Mn", "2a", 0, 0, 0], ["Si", "2b", 0, 0, 0.5], ["Te", "8i", 0.2368, 0.2368, 0.3687]], "relaxed_in": "r²SCAN+rVV10", "starting_structure": "a calculated one from the Materials Project"}, "ground_state": {"method": "r²SCAN+rVV10", "program": "our DFT code", "energy_above_hull_meV_per_atom": 23, "magnetic_order": "antiferromagnetic"}, "notes_on_the_results": {"notes": ["Part of Si 3p lies far down, among the s bands, which pull its lower mark down to −11.8 eV, and can pull its centre too, which comes out at −5.36 eV, so neither is given as a value."]}, "run_times": {"this_property": ["Our DFT code, r²SCAN+rVV10 single point with density of states (16 atoms, 6×6×6 k-mesh, 11×11×11 k-mesh for the density of states, spin-polarised): 5.3 min on 16 vCPUs (AMD EPYC)."]}}